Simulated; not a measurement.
{"material": "amorphous SiO₂/largely crystalline HfO₂ with an oxide layer of 50% Ca and 50% Pr", "family": "dipole layers between amorphous silica and largely crystalline hafnia", "design": {"dopant": "Pr", "codopant": "Ca", "share": 50}, "added_cations_1e14_per_cm2": {"Ca": 3.63, "Pr": 3.63}, "method": "Learned potentials made this structure. NEP89 quenched the two films, and PET-MAD relaxed them, and then, with every mass set to 25 u, melted the middle of the stack at 5000 K, held it at 3200 K for 4.5 ps, cooled it to 1400 K in 9 ps and then to 100 K, and relaxed it. r²SCAN in our DFT code at 500 eV (PAW, Γ point, dipole correction) then relaxed it for up to 12 steps, towards 0.12 eV/Å. Atoms tagged 0 stayed where the potentials put them, and those tagged 2 moved as one body. The undoped stacks' and crystalline oxides' values were calculated beforehand in our DFT code, with the same PAW files. A threshold shift is the vacuum step of a blank, which is the same stack with a layer of HfO₂, less this stack's. The learned potential is poor for open 4f shells, so it melted La in place of Pr, and only the DFT relaxation tells the two apart. There Pr is trivalent, with its 4f electrons held in the core, so their levels are left out of the gap.", "check_against_measurements": "This method missed its check: for six elements, differences between mean shifts were 0.32 V off, where 0.25 was allowed and predicting no change gives 0.44. That supports a large change's direction, and not its size. The other quantities are unchecked. No measured shift was compared for Ca. No measured shift was compared for Pr.", "limits": "There is no silicon channel, gate metal or fixed charge, and the layer was put at the interface by hand. The potentials have no explicit long-range electrostatics. PET-MAD's energies favour large dipoles more than r²SCAN's do, so it probably exaggerates differences between layers. The slab's free faces can set its gap. The melt's height is fixed by an assumed volume for each oxide, which the added thickness mostly repeats.", "note": "This is one small glass. Its step scatters from glass to glass by 0.6 to 1.2 V, depending on the layer, so only the mean of many is a prediction. A state's shares are as our DFT code divides it among the atoms, and another division would give other shares.", "caution": "Some of these results are doubtful; see the notes after them.", "zero_of_the_shifts": "The blank only adds HfO₂ to HfO₂, which should shift nothing, yet its vacuum step lies 0.26 ± 0.05 V from that of the stack with no layer, for an unknown cause. So the zero of these shifts is unsure by about that much, and those from the blank were mostly more negative than the measured ones.", "threshold_shift_of_all_cells_V": {"mean": -0.807, "standard_error": 0.086, "cells": 125, "mean_from_the_stack_with_no_layer": -0.549}, "r2SCAN": {"vacuum_step_hafnia_less_silica_eV": 0.485, "slab_gap_eV": 3.266, "highest_filled_state_shares": {"Si": 0.0, "O": 0.95, "Hf": 0.03, "Pr": 0.01, "Ca": 0.02}, "lowest_empty_state_shares": {"Si": 0.21, "O": 0.67, "Hf": 0.0, "Pr": 0.1, "Ca": 0.02}, "threshold_shift_V": -2.577, "largest_force_left_eV_per_angstrom": 0.094, "dopants": {"Ca": {"effective_coordination_number": 4.05, "oxygen_bond_angstrom": 2.32, "share_of_its_oxygens_on_Si": 0.44, "share_of_its_oxygens_on_Hf": 0.69}, "Pr": {"effective_coordination_number": 5.15, "oxygen_bond_angstrom": 2.379, "share_of_its_oxygens_on_Si": 0.41, "share_of_its_oxygens_on_Hf": 0.65}}, "Si_O_Si_bridges": 43, "oxygens_on_one_Si": 10, "O_O_bonds": 0}, "structure_from_the_learned_potentials": {"cell_angstrom": [10.5, 10.5, 29.0], "elements": "Si O Si Si Si O O O O Si O O Si O O O O O Si O O Si O O Si Si O Si O Si O O O O Si O O Si O Si O O O Si Si O Si Si Si O Si O O O Si O O O O O O O O Si O O O O O Si O O O Hf Hf Hf Hf Hf Hf O Hf O Hf O O O O O Hf Hf O O O O Hf O O O Hf O O O O O Hf O O O O Hf Hf Hf Hf O O O O O O O O Hf O Hf O O O Hf O O O O Hf O O O O Hf O Hf O O Hf O O Pr O Pr O Ca Ca Ca O Ca O O Pr O Pr O O O", "tags": "111101100011101111100011001001100010010001111001001111000110010000110111121221211111212122211222211112121211212212112211112112211122112222221222111111111111111111", "positions_angstrom": [[0.175, 8.273, 11.18], [0.058, 9.994, 11.285], [6.606, 9.62, 11.163], [2.621, 7.907, 9.32], [8.864, 7.868, 6.304], [10.042, 1.931, 11.84], [1.726, 7.875, 10.714], [5.533, 2.681, 6.642], [7.373, 4.471, 6.002], [2.384, 2.802, 8.857], [3.621, 7.995, 13.226], [9.167, 3.873, 10.21], [4.686, 4.369, 11.616], [10.433, 10.126, 8.533], [4.239, 0.19, 13.302], [8.857, 1.164, 9.764], [9.65, 7.838, 10.001], [3.262, 1.557, 9.674], [8.196, 7.53, 9.378], [9.747, 3.645, 5.353], [7.304, 3.575, 8.446], [9.928, 2.061, 5.733], [7.112, 8.499, 10.111], [5.504, 3.854, 16.583], [4.35, 5.27, 8.762], [6.373, 3.944, 7.152], [3.378, 9.36, 9.408], [0.784, 9.171, 7.52], [3.167, 4.187, 8.642], [1.947, 4.323, 12.713], [3.035, 4.127, 11.522], [6.188, 0.344, 5.623], [8.029, 0.079, 7.468], [1.421, 7.861, 8.206], [10.446, 3.304, 10.937], [2.064, 2.247, 7.394], [4.922, 0.519, 7.976], [7.339, 0.343, 16.161], [10.311, 8.581, 6.383], [8.949, 4.845, 6.134], [3.718, 6.763, 8.841], [1.86, 2.996, 13.616], [10.265, 7.758, 12.605], [8.456, 4.585, 8.976], [4.246, 0.247, 9.391], [1.906, 10.106, 6.837], [2.13, 1.106, 6.261], [9.325, 0.572, 11.193], [5.07, 1.144, 6.476], [5.334, 5.141, 7.493], [4.752, 9.171, 13.536], [4.812, 5.7, 12.573], [5.162, 9.013, 15.063], [7.843, 5.965, 9.555], [7.746, 10.481, 5.863], [3.649, 1.097, 5.677], [9.071, 6.394, 5.629], [5.13, 4.888, 10.123], [5.337, 3.052, 12.153], [9.815, 1.931, 7.362], [0.899, 1.515, 5.262], [5.442, 0.046, 10.495], [9.45, 4.824, 7.691], [9.256, 0.728, 8.301], [8.181, 7.773, 7.789], [7.981, 8.925, 5.423], [0.384, 9.24, 17.796], [1.984, 1.19, 20.174], [8.751, 1.072, 5.145], [3.853, 6.401, 13.668], [7.914, 10.472, 11.733], [1.076, 2.864, 9.841], [5.507, 9.095, 19.384], [7.186, 9.209, 23.425], [3.615, 5.283, 19.721], [8.936, 6.625, 22.326], [5.433, 1.374, 22.324], [5.464, 2.412, 18.03], [5.434, 6.623, 22.328], [1.822, 7.03, 16.293], [7.368, 5.365, 19.669], [7.36, 9.33, 16.864], [1.896, 7.777, 18.173], [5.465, 6.052, 20.148], [1.933, 0.004, 23.795], [6.993, 6.499, 15.407], [0.189, 5.217, 21.847], [2.311, 5.7, 13.527], [0.185, 9.212, 23.426], [1.934, 6.624, 22.331], [0.181, 10.466, 21.842], [3.988, 3.482, 19.002], [9.207, 4.035, 19.611], [3.682, 10.461, 21.84], [0.185, 3.96, 23.428], [7.186, 2.487, 22.036], [1.932, 2.81, 23.852], [5.38, 1.08, 20.247], [9.076, 8.06, 17.624], [7.517, 6.572, 18.049], [8.837, 9.257, 19.331], [8.936, 8.061, 23.853], [8.929, 6.501, 20.313], [5.434, 0.002, 23.797], [7.092, 10.27, 19.779], [0.186, 7.742, 22.036], [0.016, 6.716, 18.237], [8.937, 1.164, 20.192], [8.932, 0.003, 23.801], [3.782, 10.17, 19.657], [8.936, 1.374, 22.326], [3.685, 9.21, 23.424], [0.198, 10.388, 19.563], [1.934, 8.064, 23.855], [6.888, 3.589, 18.864], [3.408, 9.097, 17.592], [7.186, 10.46, 21.84], [3.684, 7.736, 22.039], [1.957, 9.187, 19.799], [1.953, 6.482, 20.191], [7.548, 0.174, 14.543], [8.757, 2.421, 18.403], [0.184, 2.494, 22.033], [7.252, 4.654, 15.974], [2.422, 2.545, 16.542], [7.186, 7.736, 22.037], [8.932, 5.252, 23.798], [0.114, 5.412, 19.735], [3.776, 1.079, 18.189], [1.646, 10.433, 14.308], [5.435, 2.81, 23.85], [3.681, 5.209, 21.844], [2.108, 2.432, 18.496], [1.617, 4.316, 18.874], [7.182, 5.21, 21.842], [3.684, 2.487, 22.037], [5.432, 5.251, 23.8], [3.683, 3.958, 23.428], [8.936, 2.811, 23.854], [1.932, 1.376, 22.322], [7.705, 3.52, 14.451], [5.435, 8.061, 23.851], [7.185, 3.958, 23.426], [1.934, 5.253, 23.807], [7.078, 1.145, 18.358], [3.417, 0.347, 15.991], [8.661, 1.239, 16.57], [2.192, 0.981, 12.519], [6.03, 8.895, 12.504], [6.244, 1.952, 13.831], [2.964, 4.902, 16.363], [9.608, 2.584, 15.14], [8.905, 3.867, 16.876], [7.696, 8.369, 14.418], [0.213, 1.595, 18.337], [5.819, 1.138, 16.214], [0.948, 8.129, 14.636], [0.493, 4.422, 11.955], [5.43, 7.616, 17.028], [3.605, 6.368, 18.082], [4.284, 6.226, 15.167], [9.486, 8.049, 15.685]]}, "structure_after_r2SCAN": {"cell_angstrom": [10.5, 10.5, 29.0], "elements": "Si O Si Si Si O O O O Si O O Si O O O O O Si O O Si O O Si Si O Si O Si O O O O Si O O Si O Si O O O Si Si O Si Si Si O Si O O O Si O O O O O O O O Si O O O O O Si O O O Hf Hf Hf Hf Hf Hf O Hf O Hf O O O O O Hf Hf O O O O Hf O O O Hf O O O O O Hf O O O O Hf Hf Hf Hf O O O O O O O O Hf O Hf O O O Hf O O O O Hf O O O O Hf O Hf O O Hf O O Pr O Pr O Ca Ca Ca O Ca O O Pr O Pr O O O", "tags": "111101100011101111100011001001100010010001111001001111000110010000110111121221211111212122211222211112121211212212112211112112211122112222221222111111111111111111", "positions_angstrom": [[0.19, 8.321, 11.209], [0.121, 10.039, 11.267], [6.649, 9.657, 11.135], [2.623, 7.911, 9.327], [8.864, 7.868, 6.304], [10.121, 1.981, 11.817], [1.725, 7.886, 10.715], [5.533, 2.681, 6.642], [7.373, 4.471, 6.002], [2.384, 2.802, 8.857], [3.734, 8.042, 13.295], [9.208, 3.927, 10.23], [4.866, 4.391, 11.652], [10.433, 10.126, 8.533], [4.328, 0.189, 13.309], [8.906, 1.213, 9.756], [9.641, 7.857, 10.05], [3.263, 1.557, 9.673], [8.202, 7.545, 9.388], [9.747, 3.645, 5.353], [7.304, 3.575, 8.446], [9.928, 2.061, 5.733], [7.109, 8.538, 10.054], [6.147, 3.688, 16.014], [4.35, 5.27, 8.762], [6.373, 3.944, 7.152], [3.384, 9.365, 9.398], [0.784, 9.171, 7.52], [3.167, 4.187, 8.642], [2.052, 4.342, 12.736], [3.247, 3.921, 11.708], [6.188, 0.344, 5.623], [8.029, 0.079, 7.468], [1.421, 7.861, 8.206], [10.508, 3.359, 10.934], [2.064, 2.247, 7.394], [4.922, 0.519, 7.976], [7.768, 0.37, 16.041], [10.311, 8.581, 6.383], [8.949, 4.845, 6.134], [3.718, 6.763, 8.841], [1.771, 3.064, 13.665], [10.312, 7.852, 12.662], [8.459, 4.589, 8.991], [4.253, 0.251, 9.397], [1.906, 10.106, 6.837], [2.13, 1.106, 6.261], [9.388, 0.624, 11.191], [5.07, 1.144, 6.476], [5.334, 5.141, 7.493], [4.91, 9.197, 13.545], [4.863, 5.833, 12.421], [5.431, 9.055, 15.04], [7.842, 5.978, 9.548], [7.746, 10.481, 5.863], [3.649, 1.097, 5.677], [9.071, 6.394, 5.629], [5.143, 4.834, 10.092], [5.76, 3.257, 12.249], [9.815, 1.931, 7.362], [0.899, 1.515, 5.262], [5.458, 0.072, 10.484], [9.45, 4.824, 7.691], [9.256, 0.728, 8.301], [8.181, 7.773, 7.789], [7.981, 8.925, 5.423], [0.829, 9.388, 17.765], [2.464, 1.354, 20.07], [8.751, 1.072, 5.145], [4.006, 6.433, 13.65], [7.98, 10.474, 11.665], [1.076, 2.89, 9.796], [5.994, 9.254, 19.29], [7.66, 9.345, 23.343], [4.076, 5.412, 19.63], [9.41, 6.761, 22.244], [5.907, 1.509, 22.241], [5.959, 2.607, 17.704], [5.908, 6.759, 22.245], [2.242, 7.268, 16.234], [7.835, 5.523, 19.576], [7.769, 9.479, 16.936], [2.336, 7.946, 18.166], [5.923, 6.16, 20.04], [2.407, 0.14, 23.712], [7.371, 6.531, 15.438], [0.663, 5.352, 21.764], [2.46, 5.722, 13.518], [0.659, 9.348, 23.344], [2.408, 6.759, 22.248], [0.655, 10.602, 21.759], [4.514, 3.723, 18.669], [9.557, 4.165, 19.605], [4.156, 10.597, 21.757], [0.659, 4.096, 23.345], [7.66, 2.622, 21.953], [2.406, 2.946, 23.769], [5.818, 1.179, 20.208], [9.509, 8.211, 17.658], [7.973, 6.811, 18.03], [9.299, 9.435, 19.321], [9.41, 8.197, 23.771], [9.402, 6.641, 20.214], [5.908, 0.138, 23.714], [7.542, 10.477, 19.69], [0.66, 7.878, 21.953], [0.489, 6.838, 18.185], [9.459, 1.328, 20.108], [9.406, 0.138, 23.718], [4.272, 10.335, 19.584], [9.41, 1.51, 22.243], [4.159, 9.345, 23.342], [0.667, 10.547, 19.517], [2.408, 8.199, 23.772], [7.39, 4.052, 18.207], [3.876, 9.254, 17.589], [7.66, 10.595, 21.758], [4.158, 7.872, 21.956], [2.425, 9.339, 19.763], [2.4, 6.607, 20.098], [7.931, 0.123, 14.45], [9.293, 2.582, 18.312], [0.658, 2.63, 21.95], [7.909, 4.74, 16.038], [2.813, 2.649, 16.406], [7.66, 7.872, 21.954], [9.406, 5.388, 23.715], [0.561, 5.509, 19.664], [4.278, 1.263, 18.089], [1.803, 10.567, 14.443], [5.909, 2.946, 23.768], [4.155, 5.345, 21.762], [2.606, 2.55, 18.375], [2.092, 4.417, 18.826], [7.656, 5.346, 21.76], [4.158, 2.623, 21.954], [5.906, 5.387, 23.718], [4.157, 4.094, 23.345], [9.41, 2.946, 23.771], [2.406, 1.511, 22.24], [8.492, 3.711, 14.479], [5.909, 8.197, 23.768], [7.659, 4.094, 23.343], [2.408, 5.389, 23.724], [7.518, 1.528, 18.429], [3.825, 0.392, 15.955], [8.986, 1.384, 16.469], [2.312, 1.076, 12.609], [6.115, 8.89, 12.455], [6.765, 2.395, 14.05], [3.136, 5.128, 16.366], [10.373, 2.643, 15.216], [9.719, 4.003, 16.863], [8.079, 8.306, 14.28], [0.698, 1.719, 18.212], [6.236, 1.093, 16.164], [1.191, 8.294, 14.616], [0.683, 4.502, 11.841], [5.877, 7.741, 17.018], [4.031, 6.533, 18.017], [4.572, 6.18, 15.083], [9.782, 8.153, 15.694]]}, "notes_on_the_results": {"known_limit": "Where our DFT code holds a lanthanide's 4f shell in the core, it uses pslibrary's PAW files with an added f projector. That projector was set by agreement with VASP, so a repeat in VASP isn't wholly independent. "}, "run_times": ["melt and quench of 2 cells with the learned potential PET-MAD, 64 runs (162 atoms): 2,072 to 5,404 s each on 4 vCPUs (AMD EPYC, Intel Xeon).", "r²SCAN relaxation in our DFT code, 126 runs (162 atoms): 146 to 1,388 s each on 16 vCPUs (AMD EPYC, Intel Xeon).", "HSE06 single point in our DFT code, 4 runs (162 atoms): 453 to 1,267 s each on 16 vCPUs (AMD EPYC, Intel Xeon)."]}